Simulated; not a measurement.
{"formula": "In4(P2S6)3", "space_group": "P2_1/c", "property": "the gap and the moments in a hybrid functional", "method": {"name": "a hybrid functional, starting from the crystal as relaxed in r²SCAN+rVV10", "program": "dft", "settings": {"hybrid": "B3LYP"}, "run_in": "B3LYP", "as_run": ["The DFT code calculated the crystal as relaxed in r²SCAN+rVV10, with no atom moved, in B3LYP, which has 20% exact exchange at every range, with parameters fitted to molecules."], "in_general": "Bands and any moments are made self-consistent in the hybrid from the ground state's magnetic order, with atoms held and without spin–orbit coupling. The less a crystal screens, the more exact exchange it needs. In our tests against 125 nonmagnetic solids' measured gaps, HSE06 was mostly nearer where PBE0 gave under 5 eV, which averaged 0.5 too wide. PBE0 was nearer above. Beyond 6.5 eV both fell short. The DFT code gives the levels and the moments, and our own scripts find the band edges among them."}, "notes": ["The DFT code calculated the crystal as relaxed in r²SCAN+rVV10, with no atom moved, in B3LYP, which has 20% exact exchange at every range, with parameters fitted to molecules."], "structure": {"cell": {"a": 6.854, "b": 10.537, "c": 18.248, "beta": 107.34}, "sites": [["In", "4e", 0.0004, 0.1497, 0.3242], ["In", "4e", 0.002, 0.179, 0.0107], ["P", "4e", 0.1691, 0.0085, 0.8533], ["P", "4e", 0.1711, 0.5129, 0.6861], ["P", "4e", 0.1704, 0.0035, 0.516], ["S", "4e", 0.2463, 0.5057, 0.584], ["S", "4e", 0.2469, 0.5107, 0.9184], ["S", "4e", 0.2465, 0.1739, 0.9158], ["S", "4e", 0.2538, 0.0183, 0.7571], ["S", "4e", 0.2517, 0.6579, 0.0818], ["S", "4e", 0.2587, 0.6523, 0.4136], ["S", "4e", 0.2581, 0.6734, 0.7459], ["S", "4e", 0.2601, 0.1487, 0.2448], ["S", "4e", 0.2606, 0.1554, 0.5851]], "relaxed_in": "r²SCAN+rVV10", "starting_structure": "a measured one from the Crystallography Open Database"}, "values": {"band_gap_by_B3LYP_in_eV": 2.81}, "notes_on_the_results": {"notes": ["Band gap (B3LYP): 2.81 eV, indirect, from the zone-boundary point k = (0.5, 0, 0) to Γ. The least direct gap is 2.90 eV, at Γ. r²SCAN+rVV10's own gap is 1.93 eV, and its least direct gap is 2.00 eV. Here k is in the reciprocal axes of the conventional cell."]}, "run_times": {"this_calculation": ["B3LYP single point with band energies (56 atoms, 4 k-points, bands at 7 k-points): 1.9 min on 32 vCPUs (Intel Xeon)."]}}